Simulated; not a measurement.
{"formula": "La2Se2S", "space_group": "Ibam", "property": "orbital make-up of the electronic states", "method": {"name": "r²SCAN+rVV10, with Löwdin's projections of the states", "program": "our DFT code", "known_error": "In our tests on 61 crystals, our DFT code and VASP agreed within 0.05 eV on a centre and 1 point on a share nine times in ten, but another choice of orbitals often changes a share by 10 to 60% of itself, and typically moves a centre by 0.1 eV, or by 0.3 for an early metal's d and 0.7 for a metal's p."}, "notes": ["Our DFT code projects the states on free atoms' orbitals, made orthogonal by Löwdin's method, and our own script averages over energy, so counts and shares are approximate.", "A shell's centre is the mean energy of the middle 80% of its filled states, over all its element's atoms, and its marks are the means around their 10% and 90% points. Its count includes its share of the bonds, so a formally empty shell has one too.", "Energies are from the valence-band top, and states are counted down to −12 eV, or −17 for La 5d, Se 4p and S 3p. A shell may have gaps between its marks, so its centre is a mean and needn't be a level. Weight in a distant band can pull a mark far out, and the centre too.", "The shares of the highest filled and the lowest empty state are means over any states that are degenerate with them. Those within 0.3 eV can differ, since a flatter band nearby can outweigh that state.", "The rest of the states lies in shells that aren't named, such as most elements' outer s, or in no orbital, as between the atoms. Most metals' empty p shells aren't projected on, so their neighbours' counts and shares take in part of that weight.", "The d shell of La is wide enough to take in part of the neighbours' states, so its weight in the filled states can be too high.", "The f shell of La is empty in the free atom, so its count is mixed in from other states, and its weight in the filled states depends much on the projection.", "r²SCAN puts the empty f levels of La too low, so their share of the lowest empty states can be too high.", "These states are calculated without spin–orbit coupling, which would split Se 4p."], "caution": "The crystal's structure or ground state is in some doubt; see the notes after the results.", "values": {"filled_shells": {"La 5d": {"electrons_per_atom": 1.7, "centre_eV": null, "lower_mark_eV": null, "upper_mark_eV": -1.4}, "La 4f": {"electrons_per_atom": 0.2, "centre_eV": -1.68, "lower_mark_eV": -4.0, "upper_mark_eV": -0.6}, "Se 4p": {"electrons_per_atom": 4.7, "centre_eV": -2.11, "lower_mark_eV": -3.3, "upper_mark_eV": -1.1}, "S 3p": {"electrons_per_atom": 4.6, "centre_eV": -2.29, "lower_mark_eV": -3.7, "upper_mark_eV": -0.7}}, "shares_within_0.3_eV_of_the_valence_band_top_percent": {"S 3p": 67, "Se 4p": 15, "La 5d": 9, "La 4f": 7, "the rest": 2}, "shares_within_0.3_eV_of_the_conduction_band_bottom_percent": {"La 5d": 92, "La 4f": 3, "Se 4p": 2, "the rest": 3}, "shares_of_the_highest_filled_state_percent": {"S 3p": 59, "Se 4p": 23, "La 5d": 9, "La 4f": 7, "the rest": 1}, "shares_of_the_lowest_empty_state_percent": {"La 5d": 96, "La 4f": 1, "the rest": 3}}, "structure": {"cell": {"a": 7.81, "b": 11.611, "c": 6.4}, "sites": [["La", "8j", 0.248, 0.1109, 0], ["Se", "8j", 0.1367, 0.3566, 0], ["S", "4a", 0, 0, 0.25]], "relaxed_in": "r²SCAN+rVV10", "starting_structure": "a calculated one from the Alexandria database"}, "ground_state": {"method": "r²SCAN+rVV10", "program": "our DFT code", "energy_above_hull_meV_per_atom": 102, "magnetic_order": "none"}, "notes_on_the_results": {"notes": ["Part of La 5d lies far down, among the s bands, which pull its lower mark down to −11.4 eV, and can pull its centre too, which comes out at −3.38 eV, so neither is given as a value.", "The remaining notes are on the crystal's structure and ground state.", "At its size, the gap in r²SCAN+rVV10 is typically 20 to 40% too narrow, by our tests, and can be under half the real one."]}, "run_times": {"this_property": ["Our DFT code, r²SCAN+rVV10 single point with density of states (10 atoms, 6×6×6 k-mesh, 11×11×11 k-mesh for the density of states): 21 s on 16 vCPUs (AMD EPYC)."]}}